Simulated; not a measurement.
{"formula": "Li2TlLaO4", "space_group": "I-42m", "property": "effective masses", "method": {"name": "r²SCAN without spin–orbit coupling or phonons, as the bare bands' conductivity masses, averaged over each edge's carriers at 300 K", "program": "The DFT code and BoltzTraP2 26.3.1", "known_error": "We have no test on bands as narrow as its holes', whose masses depend strongly on the functional, and whose real carriers often hop as small polarons, while in our tests the electrons' masses of 12 semiconductors were 8% off HSE06's."}, "notes": ["A carrier's mass is the harmonic mean over directions.", "The distance to the next band is the least at one k-point, among the states within 0.1 eV of the edge.", "Coordinates of k are in the reciprocal axes of the conventional cell.", "The remaining notes are on the crystal's structure and ground state.", "The gap in r²SCAN is typically 20 to 30% too narrow, by our tests."], "values": {"electron_mass_mₑ": 0.73, "electron_masses_by_direction_mₑ": {"in the ab plane": 0.97, "along c": 0.49}, "electron_density_of_states_mass_mₑ": 0.75, "effective_density_of_conduction_states_at_300_K_per_cm3": 1.6e+19, "conduction_bottom_at": "Γ", "distance_to_the_next_conduction_band_eV": 2.86, "hole_mass_mₑ": 3.1, "hole_masses_by_direction_mₑ": {"in the ab plane": 3.2, "along c": 3.0}, "hole_density_of_states_mass_mₑ": 3.1, "effective_density_of_valence_states_at_300_K_per_cm3": 1.4e+20, "valence_top_at": "zone-boundary point k = (0, 0, 1)", "distance_to_the_next_valence_band_eV": 0.06}, "structure": {"cell": {"a": 5.464, "c": 6.944}, "sites": [["Li", "4d", 0, 0.5, 0.25], ["Tl", "2a", 0, 0, 0], ["La", "2b", 0, 0, 0.5], ["O", "8i", 0.2334, 0.2334, 0.1715]], "relaxed_in": "r²SCAN", "starting_structure": "a calculated one from the Alexandria database"}, "ground_state": {"method": "r²SCAN", "program": "dft", "energy_above_hull_meV_per_atom": 40, "magnetic_order": "none"}, "run_times": {"this_property": ["r²SCAN single point with band energies, 3 runs (8 atoms, 5×5×5 k-mesh): from 6 s (bands at 59 k-points) to 8 s (bands at 156 k-points) on 4 vCPUs, summing to 20 s.", "r²SCAN single point with band energies, 3 runs (8 atoms, 5×5×5 k-mesh): from 8 s to 9 s (both of those: bands at 320 k-points) on 16 vCPUs (Intel Xeon), summing to 26 s.", "BoltzTraP2, band interpolation and Boltzmann transport (8 atoms, 5 bands, 466 irreducible k-points): 21 s on 4 vCPUs (AMD EPYC).", "Together these used 9.7 vCPU-minutes."]}}